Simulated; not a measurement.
{"formula": "Tl2SeO4", "space_group": "Pnma", "property": "the elastic constants, and the bulk, shear and Young's moduli", "method": {"name": "small strains, starting from the crystal as relaxed in SCAN", "program": "VASP 6.6.1", "run_in": "SCAN", "as_run": ["VASP strained the relaxed crystal, in SCAN."], "in_general": "The cell is strained slightly along each independent direction, its atoms are relaxed, and the elastic constants are read from the stresses, in the ground state's own method and magnetic order. The moduli are Hill's means for a dense polycrystal at 0 K. They say how a perfect crystal gives at first, and nothing of when it yields or breaks. Our DFT code, VASP or ABINIT gives the forces and stresses, and our own scripts fit the constants to them. Outside our DFT code they also relax the atoms, and they correct VASP's stress for its cutoff."}, "notes": ["VASP strained the relaxed crystal, in SCAN."], "caution": "Some of these results are doubtful; see the notes after them.", "values": {"bulk_modulus_in_GPa": null, "shear_modulus_in_GPa": null, "Young's_modulus_in_GPa": null}, "structure": {"cell": {"a": 7.951, "b": 5.969, "c": 10.968}, "sites": [["Tl", "4c", 0.0064, 0.25, 0.2131], ["Tl", "4c", 0.3311, 0.25, 0.9227], ["Se", "4c", 0.2905, 0.25, 0.5744], ["O", "4c", 0.2189, 0.25, 0.4319], ["O", "4c", 0.4981, 0.25, 0.5762], ["O", "8d", 0.2176, 0.0216, 0.6424]], "relaxed_in": "SCAN", "starting_structure": "a measured one from the Crystallography Open Database"}, "notes_on_the_results": {"notes": ["Stiffness: no reliable result. The different strains' stresses disagree too much to give reliable elastic constants.", "A linear fit to the stresses all the same gives, in GPa, C₁₁ = 36.5, C₁₂ = 27.3, C₁₃ = 13.3, C₂₂ = 36.1, C₂₃ = 30.9, C₃₃ = 33.2, C₄₄ = 3.5, C₅₅ = 11.1, C₆₆ = 11.1 (atoms relaxed under strains of about 1%, x along a and y in the plane of a and b). Hill's mean of those gives a bulk modulus of 15.0 GPa and a shear modulus of 3.8 GPa. These numbers may be far off, and don't count as results."]}, "run_times": {"this_calculation": ["The learned potential PET-OMat, finite-difference Hessian to precondition DFT's relaxation, 6 runs (28 atoms): 13 to 15 s each on 4 vCPUs (AMD EPYC), summing to 83 s.", "VASP, SCAN relaxation in a fixed cell for the elastic constants, 5 runs (28 atoms, 36 k-points): from 83 min (25 steps) to 3.9 h (26 steps) on 16 vCPUs, summing to 11 h.", "VASP, SCAN relaxation in a fixed cell for the elastic constants, unconverged (28 atoms, 36 k-points, 26 steps): 2.3 h on 16 vCPUs (AMD EPYC).", "VASP, SCAN single point for the elastic constants (28 atoms, 36 k-points): 3.6 min on 16 vCPUs (Intel Xeon).", "Together these used 215 vCPU-hours."]}}